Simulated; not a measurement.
{"formula": "KNaFe2Br8", "space_group": "P-3", "property": "magnetic ground state among collinear orders", "method": {"name": "r²SCAN+U+rVV10 (U = 2.5 eV on Fe)", "program": "dft", "known_error": "On oxides and halides with a U in our tests, it told rightly whether a magnet has a net moment or is an antiferromagnet in 158 of 184, missed measured ordered moments by 0.3 μB on average, and gave an order to 10 of 11 that really have none. Its competing phases and elements may have used any of our builds. Put on one zero, their energies agreed within 0.13 meV per atom in nine of ten, but about one magnetic run in fifty ended in another state."}, "notes": ["The moments are spins alone, and a site's is that within a sphere whose radius is about 0.4 of its atom's shortest bond.", "A label such as Br1 counts that element's sites, in the structure's order.", "In our tests on five chlorides and bromides, the gap in r²SCAN with a U was up to 1.5 eV too narrow."], "caution": "Some of these results are doubtful; see the notes after them.", "values": {"magnetic_order": "antiferromagnetic", "kind_of_order_is_decided_in_this_method": true, "net_moment_μB_per_formula_unit": 0.0, "site_moments_μB": {"Fe": [3.89, -3.89], "Br1": [0.14, -0.14], "Br2": [0.12, -0.12]}, "list_of_orders": [{"order": "the ground state's order (spins opposed in 2/3 of the Fe–Fe pairs at 6.13 Å and 2/3 at 6.32 Å)", "energy_meV_per_magnetic_atom": -5.6}, {"order": "spins opposed in 2/3 of the Fe–Fe pairs at 6.13 Å and 1/3 at 6.32 Å", "energy_meV_per_magnetic_atom": -5.5}, {"order": "spins opposed in 1/3 of the Fe–Fe pairs at 6.13 Å and 2/3 at 6.32 Å", "energy_meV_per_magnetic_atom": -4.6}, {"order": "spins opposed in 1/3 of the Fe–Fe pairs at 6.13 Å and 1/3 at 6.32 Å", "energy_meV_per_magnetic_atom": -4.5}, {"order": "spins opposed in all of the Fe–Fe pairs at 6.13 Å and all at 6.32 Å", "energy_meV_per_magnetic_atom": -3.7}, {"order": "parallel spins", "energy_meV_per_magnetic_atom": 0}]}, "structure": {"cell": {"a": 6.713, "c": 9.742}, "sites": [["K", "1a", 0, 0, 0], ["Na", "1b", 0, 0, 0.5], ["Fe", "2d", "1/3", "2/3", 0.2435], ["Br", "2d", "1/3", "2/3", 0.0027], ["Br", "6g", -0.0051, 0.3349, 0.3145]], "relaxed_in": "r²SCAN+U+rVV10 (U = 2.5 eV on Fe)", "starting_structure": "a calculated one from the Alexandria database"}, "ground_state": {"method": "r²SCAN+U+rVV10", "program": "dft", "energy_above_hull_meV_per_atom": 24}, "notes_on_the_results": {"notes": ["By their coarse meshes of k-points, the list's energies can be several meV off.", "Spins are opposed in 2/3 of the Fe–Fe pairs at 6.13 Å and in 2/3 at 6.32 Å. The spins form alternating (110) layers, 3.4 Å apart. With its spins parallel, the net moment is 10.00 μB per formula unit, which counts the spin outside the spheres too.", "This is the lowest state found from nine collinear starts. The list's distances and energies, per Fe, are from rougher runs with fewer k-points, on the structure relaxed from parallel spins. With the two compared states relaxed and with the full k-points, this state lies 5.5 meV per Fe below parallel spins. The list leaves out further states, from −3.5 up.", "In its magnetic order, a distortion shifts atoms by up to 0.01 Å, which is averaged out in the structure that is given."]}}